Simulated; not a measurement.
{"formula": "Na3NbO4", "space_group": "C2/m", "property": "relaxed structure and formation energy", "method": {"name": "r²SCAN", "program": "dft", "known_error": "On oxides and halides in our tests, it missed measured formation enthalpies by 0.07 eV per atom and volumes by 1% on average. Its competing phases and elements may have used any of our builds. Put on one zero, their energies agreed within 0.13 meV per atom in nine of ten, but about one magnetic run in fifty ended in another state."}, "notes": ["A learned potential took the relaxation's first steps, and DFT finished it. No distortion of lower symmetry was looked for, except any that an order of spins or orbitals brings, so the crystal may be unstable against one.", "The hull is built from a list of measured and predicted phases of these elements, in the same method. Most of those were relaxed by a learned potential and then loosely by DFT, which in a few left the potential's cell as it was.", "In our tests the cohesive energies of 22 transition metals missed by 0.4 eV per atom on average, and a compound carries its elements' errors in proportion.", "A label such as Na1 counts that element's sites, in the structure's order.", "The formation energy is relative to bcc Na, bcc Nb and O₂ molecules.", "Our list of phases has no other structure of this formula, so none was compared.", "In a wide-gap oxide of Ti, V, Nb, Ta, Mo or W, the gap in r²SCAN is typically 0 to 15% below the measured edge of absorption, by our tests."], "values": {"formation_energy_eV_per_atom": -2.438, "energy_above_hull_meV_per_atom": 0, "cohesive_energy_eV_per_atom": 5.07, "band_gap_eV": 4.5, "gap_is_direct": false, "least_direct_gap_eV": 4.54, "density_g_per_cm3": 3.87, "volume_Å3_per_atom": 12.1, "magnetic_order": "none", "dimensions_of_bonding": 3, "is_polar": false, "nearest_neighbours_Å": {"Nb–O": 1.88, "Na–O": 2.27}, "neighbours": {"Na1": "6 O (4 at 2.30 and 2 at 2.76 Å) [NaO₆ octahedron, uneven bonds, angles 75 to 105°]", "Na2 and Na3": "6 O at 2.33 to 2.44 Å [NaO₆ octahedron, angles 75 to 105°]", "Na4": "6 O (2 at 2.27, 2 at 2.50 and 2 at 2.64 Å) [NaO₆ octahedron, uneven bonds, angles 71 to 100°]", "Na5": "6 O (2 at 2.36, 2 at 2.38 and 2 at 2.41 Å) [NaO₆ octahedron, angles 73 to 100°]", "Na6": "6 O at 2.28 to 2.60 Å [NaO₆ octahedron, uneven bonds, angles 75 to 99°]", "Nb1": "6 O (2 at 1.88, 2 at 2.00 and 2 at 2.22 Å) [NbO₆ octahedron, uneven bonds, angles 77 to 98°]", "Nb2": "6 O (3 at 1.88 to 1.89 and 3 at 2.16 to 2.20 Å) [NbO₆ octahedron, uneven bonds, angles 76 to 98°]", "O1": "1 Nb at 1.88 Å and 5 Na (2 at 2.28, 2 at 2.36 and 1 at 2.76 Å)", "O2": "3 Nb (1 at 2.16 and 2 at 2.22 Å) and 3 Na (1 at 2.44 and 2 at 2.54 Å)", "O3 and O5": "1 Nb at 1.88 to 1.89 Å and 5 Na at 2.27 to 2.60 Å", "O4": "2 Nb at 2.00 and 2.20 Å and 4 Na (2 at 2.33, 1 at 2.49 and 1 at 2.64 Å)"}, "shortest_distances_of_other_pairs_Å": {"Na–Nb": 3.08, "Na–Na": 3.12, "Nb–Nb": 3.33}, "lowest_mixture_of_other_formulas": [{"formula": "Na5NbO5", "space_group": "C2/c", "share_of_atoms": 0.688, "formation_energy_eV_per_atom": -2.146, "structure_is_from": "the Materials Project"}, {"formula": "NaNbO3", "space_group": "R3c", "share_of_atoms": 0.312, "formation_energy_eV_per_atom": -2.741, "structure_is_from": "the Materials Project"}], "energy_above_that_mixture_meV_per_atom": -106}, "measured": ["Measured at 300 K: a = 11.122 Å, b = 13.002 Å, c = 5.753 Å and β = 109.49° (Ko et al., Faraday Discussions, 2024; COD 1572650). The relaxed volume is 1.2% smaller. In the measured cell, the relaxed fractional coordinates put every atom within 0.02 Å of its measured place.", "Measured: density 3.84 g/cm³ (form A, monoclinic, X-ray density, Z = 8, X-ray powder diffraction).", "Measured: density 3.84 g/cm³ (monoclinic).", "Measured: volume 12.16 Å³/atom (20 K, diffraction).", "Measured: volume 12.25 Å³/atom (300 K, diffraction)."], "structure": {"cell": {"a": 11.077, "b": 12.959, "c": 5.717, "beta": 109.3}, "sites": [["Na", "2a", 0, 0, 0], ["Na", "2b", 0, 0.5, 0], ["Na", "4f", 0.25, 0.25, 0.5], ["Na", "4g", 0, 0.2408, 0], ["Na", "4h", 0, 0.124, 0.5], ["Na", "8j", 0.2456, 0.3734, 0.0203], ["Nb", "4h", 0, 0.3662, 0.5], ["Nb", "4i", 0.2388, 0, 0.47], ["O", "4i", 0.1546, 0, 0.7074], ["O", "4i", 0.3872, 0, 0.3016], ["O", "8j", 0.1042, 0.271, 0.7258], ["O", "8j", 0.1202, 0.3881, 0.3092], ["O", "8j", 0.1455, 0.1082, 0.2682]], "relaxed_in": "r²SCAN", "before_relaxation": {"source": "a measured one from the Crystallography Open Database", "space_group": "C2/m", "cell": {"a": 11.122, "b": 13.002, "c": 5.753, "beta": 109.49}, "sites": [["Na", "2a", 0, 0, 0], ["Na", "2b", 0, 0.5, 0], ["Na", "4f", 0.25, 0.25, 0.5], ["Na", "4g", 0, 0.241, 0], ["Na", "4h", 0, 0.1244, 0.5], ["Na", "8j", 0.2444, 0.3738, 0.0217], ["Nb", "4h", 0, 0.3673, 0.5], ["Nb", "4i", 0.2393, 0, 0.4692], ["O", "4i", 0.1558, 0, 0.7055], ["O", "4i", 0.3886, 0, 0.3043], ["O", "8j", 0.1032, 0.2719, 0.7264], ["O", "8j", 0.1201, 0.3885, 0.3119], ["O", "8j", 0.1465, 0.1072, 0.2678]]}}, "notes_on_the_results": {"notes": ["Through its 6 O, each Na shares edges with 6 to 10 Na and 2 to 6 Nb, and corners with 2 to 6 Na (Na–O–Na 160 to 165°) and 0 to 4 Nb. Through its 6 O, Nb1 shares edges with 9 Na and 3 Nb, and corners with 6 Na. Through its 6 O, Nb2 shares edges with 10 Na and 2 Nb, and corners with 6 Na.", "The relaxed crystal is itself among the listed phases, one from the Materials Project, and the Materials Project or the COD lists a sample in its space group.", "No moments survive from a start with parallel spins.", "The band gap is indirect, from the zone-boundary point k = (0, 1, 0) to a point near k = (0.8, 0, −0.33). The least direct gap lies at a point near k = (0.68, 0, −0.2). Here k is in the reciprocal axes of the conventional cell."]}, "run_times": {"relaxation_and_ground_state": ["The learned potential PET-MAD, first guess at the structure, which DFT may not use (32 atoms): 18 s on 4 vCPUs (AMD EPYC).", "r²SCAN single point, 2 runs (32 atoms): 14 s (112 k-points) and 18 s (32 k-points, spin-polarised) on 16 vCPUs (AMD EPYC).", "r²SCAN relaxation (32 atoms, 32 k-points, 6 steps): 11 s on 16 vCPUs (AMD EPYC).", "r²SCAN single point with band energies, 3 runs (32 atoms, 32 k-points): from 13 s (bands at 20 k-points) to 19 s (bands at 67 k-points) on 16 vCPUs (AMD EPYC), summing to 47 s.", "Together these used 25 vCPU-minutes."]}}